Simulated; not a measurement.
{"material": "amorphous Mo₄₀Al₂₃Y₂₀Zr₁₇", "nominal_atomic_percent": {"Al": 23.0, "Mo": 40.0, "Y": 20.0, "Zr": 17.0}, "how_its_cells_were_made": "The learned potential PET-MAD-S 1.6 cooled 6 melts of about 100 atoms (starting temperature 2300 to 2700 K) at 26 to 30 K/ps, with its pressure corrected to DFT's, to 45% of their starting temperature, and then to 300 K in a few ps. VASP, in r²SCAN at one k-point, without spin, then relaxed each glass's atoms and volume at 0 K. So fast a quench leaves more disorder than a real glass has, and the composition may really crystallise or unmix.", "cell": "Number 2 of 6. One cell's values scatter about the glass's.", "atoms_in_the_cell": {"Al": 24, "Mo": 41, "Y": 20, "Zr": 17}, "structure": {"method": "A learned potential's quench, relaxed in r²SCAN by VASP.", "cubic_cell_side_angstrom": 12.71, "positions_angstrom": {"Al": [[12.37, 0.69, 2.74], [3.75, 8.85, 12.38], [9.65, 4.66, 10.79], [12.05, 9.24, 12.25], [12.24, 7.22, 10.64], [4.05, 10.39, 1.73], [2.81, 11.74, 8.75], [6.26, 8.08, 11.88], [3.76, 4.09, 11.34], [9.71, 7.99, 1.4], [5.22, 3.93, 0.91], [0.8, 9.63, 6.58], [7.58, 0.99, 3.86], [10.25, 10.36, 2.83], [4.72, 1.89, 2.83], [10.75, 6.6, 8.61], [9.28, 11.24, 7.3], [10.61, 3.73, 8.39], [11.02, 0.68, 0.26], [4.46, 0.62, 7.24], [10.18, 1.05, 7.7], [0.34, 2.67, 0.1], [7.06, 7.92, 5.77], [1.83, 4.25, 5.31]], "Mo": [[1.02, 0.71, 5.1], [1.56, 10.05, 0.84], [10.08, 0.15, 10.33], [3.02, 2.27, 0.65], [6.07, 12.01, 2.25], [7.0, 3.65, 3.17], [4.6, 10.36, 4.36], [9.3, 8.49, 7.08], [7.56, 0.03, 12.27], [7.02, 1.88, 1.23], [0.12, 11.06, 4.23], [10.93, 10.03, 5.62], [0.87, 7.33, 8.27], [1.32, 5.76, 2.73], [12.22, 11.25, 1.33], [5.66, 2.22, 11.65], [5.8, 10.75, 12.45], [5.19, 12.69, 4.76], [11.17, 2.36, 10.9], [2.31, 4.77, 0.69], [4.58, 7.99, 4.88], [2.26, 9.72, 4.03], [8.91, 2.38, 12.38], [7.34, 5.53, 4.6], [4.53, 0.29, 0.32], [10.02, 10.94, 12.27], [3.25, 1.94, 5.14], [11.7, 7.72, 6.23], [4.72, 9.88, 10.02], [2.62, 11.77, 5.96], [3.1, 11.34, 11.59], [8.13, 10.19, 0.88], [12.71, 5.05, 7.16], [1.37, 0.24, 0.59], [8.96, 12.5, 1.83], [9.49, 5.52, 3.25], [2.28, 5.4, 7.79], [12.42, 1.89, 9.0], [4.29, 6.41, 0.53], [3.05, 7.81, 2.33], [12.16, 5.38, 4.26]], "Y": [[5.88, 10.66, 7.23], [7.94, 10.7, 10.08], [12.44, 8.27, 2.84], [11.52, 5.37, 0.68], [6.63, 5.04, 11.01], [2.02, 2.18, 7.7], [10.05, 2.7, 2.52], [11.27, 9.64, 9.09], [8.9, 2.9, 5.7], [6.26, 8.21, 2.37], [9.28, 7.76, 11.19], [4.79, 5.77, 6.61], [5.06, 3.14, 8.81], [7.89, 5.1, 7.96], [4.24, 5.06, 3.41], [6.55, 7.93, 8.73], [3.63, 6.85, 10.13], [7.9, 5.42, 0.98], [0.67, 4.53, 10.28], [7.76, 10.72, 4.48]], "Zr": [[0.02, 12.08, 11.0], [1.43, 7.26, 0.01], [1.65, 9.44, 10.17], [7.32, 0.58, 7.01], [8.14, 2.09, 9.77], [12.05, 2.66, 5.81], [1.39, 2.89, 2.88], [3.36, 8.86, 7.39], [1.84, 7.12, 5.32], [10.44, 12.66, 4.82], [2.53, 1.42, 10.78], [12.6, 12.19, 7.49], [5.81, 2.75, 5.53], [5.41, 12.69, 10.07], [10.16, 5.59, 6.02], [9.45, 7.93, 4.19], [2.66, 12.54, 2.91]]}}, "density": {"method": "The volume that VASP's r²SCAN gave after the learned potential's quench.", "known_error": "Against 31 measured amorphous metals it was 3% high on average, and its root-mean-square error in a change was 9%.", "g_per_cm3": 6.4}, "resistivity": {"method": "Calculated by the Kubo–Greenwood formula, in r²SCAN without spin, by our plane-wave PAW DFT code, at 500 eV on a shifted 3×3×3 mesh. The formula's delta function is broadened to a half-width of 0.1 eV at 1/e of its height. The conductivity is averaged over the axes. The structure is VASP's relaxed one, with no thermal motion, so the temperature enters only by the Fermi function. Spin–orbit coupling, localisation beyond the cell, and a real sample's impurities, voids and surfaces are left out.", "known_error": "It narrowly missed our bar on 93 measured amorphous metals with under 40% of Mn, Fe and Co. It was about 10% low on average, and the root-mean-square error of the logarithm was 26% (32% among films), against 53% for one constant. By a split made afterwards, the 71 that are based on transition metals give 21% against 28%, with 83% of clearly different pairs in the right order, where our bar is 85%. All ten that measure over 300 µΩ cm came out at 0.4 to 0.7 of that. Only one of the 93 held nitrogen, and none was a boride or phosphide of an early transition metal.", "at_300_k_microohm_cm": 174.0, "at_other_broadenings_microohm_cm": {"0.05 eV": 168.0, "0.2 eV": 174.0, "0.4 eV": 170.0}, "notes_on_the_results": {"cautions": ["Among the checked alloys that were calculated at 100 to 200 µΩ cm, one constant did as well as this method (22%), so a small difference from another such alloy may not be real."]}}, "density_of_states": {"method": "Our sums over the same levels, in r²SCAN without spin, by our plane-wave PAW DFT code, each broadened by exp(−x²/s²) with s = 0.15 eV, and counting both spins.", "known_error": "It wasn't checked against measurements. A measured Sommerfeld coefficient is larger than the bare one, by the electrons' coupling to vibrations and spins.", "at_the_fermi_level_per_ev_and_atom": 0.8}, "run_times": ["r²SCAN ground state and Kubo–Greenwood sums in our DFT code (102 atoms): 282 s on 16 vCPUs (AMD EPYC)."]}